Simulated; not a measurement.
{"formula": "Tl4CdI6", "space_group": "P4/mnc", "property": "relaxed structure and ground state", "method": {"name": "PBEsol", "program": "VASP 6.6.1", "in_general": "The crystal is relaxed with density functional theory in VASP, a plane-wave PAW code, using PBEsol, a GGA functional, with spin. DFT starts from a learned potential's guess (PET-MAD or PET-OMat) where that lies near the starting structure, and from the starting structure too where the guess goes far. A few collinear magnetic orders are tried wherever a moment survives, and the relaxation keeps the starting symmetry unless such an order lowers it. All this is at 0 K, for perfectly ordered crystals, without zero-point energy, spin–orbit coupling, a Hubbard U or long-range dispersion forces. VASP gives the energies, forces and stresses, and our own optimiser moves the atoms and the cell, with the stress corrected for the finite cutoff.", "caveats": ["Spin–orbit coupling, which is left out, may narrow this gap. In our tests on 202 insulators with thallium, pooled over methods from PBE and r²SCAN to hybrids and G₀W₀, it took 0.15 eV off the gap in the median, and up to 1.0."]}, "values": {"volume_Å3_per_atom": 35.39, "density_g_per_cm3": 7.21, "formation_energy_eV_per_atom": -0.588, "band_gap_eV": 1.79, "least_direct_gap_eV": 1.79, "magnetic_order": "none"}, "structure": {"cell": {"a": 9.005, "c": 9.601}, "sites": [["Tl", "8g", 0.1473, 0.6473, 0.25], ["Cd", "2a", 0, 0, 0], ["I", "4e", 0, 0, 0.2954], ["I", "8h", 0.1401, 0.3125, 0]], "relaxed_in": "PBEsol", "starting_structure": "a measured one from the Crystallography Open Database", "before_relaxation": {"space_group": "P4/mnc", "cell": {"a": 9.229, "c": 9.605}, "sites": [["Tl", "8g", 0.1466, 0.6466, 0.25], ["Cd", "2a", 0, 0, 0], ["I", "4e", 0, 0, 0.289], ["I", "8h", 0.1411, 0.3157, 0]]}}, "measured": ["Measured at an unlisted temperature: a = 9.229 Å and c = 9.605 Å (Wang et al., Crystal Growth & Design, 2014; COD 4510234). The relaxed volume is 4.8% smaller. In the measured cell, the relaxed fractional coordinates put every atom within 0.07 Å of its measured place."], "notes_on_the_results": {"notes": ["Relaxed Tl₄CdI₆: space group P4/mnc, 22 atoms in the primitive cell, 35.39 Å³ per atom, 7.21 g/cm³", "Neighbours: Tl has 8 I at 3.41 to 3.85 Å and 1 Tl at 3.75 Å. Cd has 6 I (2 at 2.84 and 4 at 3.08 Å) [CdI₆ octahedron]. I1 has 1 Cd at 2.84 Å and 4 Tl at 3.47 Å. I2 has 1 Cd at 3.08 Å and 6 Tl (2 at 3.41, 2 at 3.55 and 2 at 3.85 Å).", "Formation energy: −0.588 eV per atom, from hcp Tl (space group P6_3/mmc), hcp Cd (space group P6_3/mmc) and solid I₂ (space group Cmce).", "Magnetism: no moments survive from a start with parallel spins.", "Band gap (PBEsol): 1.79 eV, direct, at Γ. Spin–orbit coupling, which is left out, may narrow this gap. In our tests on 202 insulators with thallium, pooled over methods from PBE and r²SCAN to hybrids and G₀W₀, it took 0.15 eV off the gap in the median, and up to 1.0."]}, "run_times": {"this_calculation": ["VASP, PBEsol single point (22 atoms, 8 k-points, spin-polarised, light settings): 1.7 min on 32 vCPUs (AMD EPYC).", "The learned potential PET-OMat, finite-difference Hessian to precondition DFT's relaxation, 2 runs (22 atoms): 10 to 12 s each on 4 vCPUs (Intel Xeon).", "VASP, PBEsol relaxation, 2 runs (22 atoms): 4.0 min (36 k-points, 3 steps) and 4.3 min (8 k-points, 5 steps) on 32 vCPUs (AMD EPYC).", "VASP, PBEsol single point with band energies (22 atoms, 3×3×3 k-mesh, bands at 57 k-points): 5.2 min on 32 vCPUs (AMD EPYC).", "Together these used 8.1 vCPU-hours."]}}